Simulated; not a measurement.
{"formula": "Cs2SrU2S7", "space_group": "I4/mmm", "property": "effective masses", "method": {"name": "r²SCAN+rVV10 without spin–orbit coupling or phonons, as the bare bands' conductivity masses, averaged over each edge's carriers at 300 K", "program": "The DFT code and BoltzTraP2 26.3.1"}, "notes": ["A carrier's mass is the harmonic mean over directions.", "The distance to the next band is the least at one k-point, among the states within 0.1 eV of the edge.", "Spin–orbit coupling splits a degenerate valence top, and can make the holes' density-of-states mass lighter.", "The moments are held in their order, which a real crystal may have lost at 300 K. Another order, even of nearly the same energy, can halve or double a heavy mass.", "Values are capped at 50 mₑ. A heavier mass is only rough, and the interpolation's noise can make it far too light.", "In reality an actinide's 5f bands are much changed by spin–orbit coupling and by correlation, which are left out, so the figures for any edge that is made of them are only a rough guide.", "The remaining notes are on the crystal's structure and ground state.", "A partly filled 5f shell has several states in r²SCAN, and a calculation can end in one that is up to 0.1 eV per atom above the lowest, with another gap and another ranking of the magnetic orders.", "The ground state's moments on uranium are the spins alone, without the orbital moments that spin–orbit coupling brings. The real moments on uranium, and their order, may be quite different, or they may vanish.", "r²SCAN puts the filled 5f levels of uranium too high and the empty ones too low, so the real gap may be much wider than r²SCAN's.", "With spin–orbit coupling a gap in r²SCAN+rVV10 is usually too narrow, so it needn't be nearer the real one than the gap without.", "r²SCAN+rVV10 can choose the wrong magnetic order, or give one to a crystal that really has none."], "caution": "Some of these results are doubtful; see the notes after them.", "structure": {"cell": {"a": 5.208, "c": 27.178}, "sites": [["Cs", "4e", 0, 0, 0.185], ["Sr", "2a", 0, 0, 0], ["U", "4e", 0, 0, 0.4055], ["S", "2b", 0, 0, 0.5], ["S", "4e", 0, 0, 0.315], ["S", "8g", 0, 0.5, 0.0826]], "relaxed_in": "r²SCAN+rVV10", "starting_structure": "a calculated one from the Alexandria database"}, "values": {"electron_mass_mₑ": 7.2, "electron_masses_by_direction_mₑ": {"in the ab plane": 4.9, "along c": "over 50"}, "electron_density_of_states_mass_mₑ": 11, "effective_density_of_conduction_states_at_300_K_per_cm3": 9.1e+20, "distance_to_the_next_conduction_band_of_its_spin_eV": 0.0, "hole_mass_mₑ": "over 50", "hole_masses_by_direction_mₑ": {"in the ab plane": "over 50", "along c": "over 50"}, "hole_density_of_states_mass_mₑ": 27, "effective_density_of_valence_states_at_300_K_per_cm3": 3.5e+21, "distance_to_the_next_valence_band_of_its_spin_eV": 0.0}, "ground_state": {"method": "r²SCAN+rVV10", "program": "dft", "energy_above_hull_meV_per_atom": 39, "magnetic_order": "antiferromagnetic", "kind_of_order_is_decided_in_this_method": false}, "notes_on_the_results": {"notes": ["Electrons: 4.87 mₑ in the ab plane and 170 along c, with a harmonic mean of 7.20. Their density-of-states mass, with all bands and valleys, is 11.0 mₑ. At the edge's own wavevector, the next band of its spin lies 0.01 eV higher. Among the states within 0.1 eV of the edge, that vertical distance falls to zero.", "Holes: 67 mₑ in the ab plane and 2400 along c, with a harmonic mean of 99. Their density-of-states mass, with all bands and valleys, is 26.7 mₑ. Two bands of one spin meet at the edge, to within 5 meV.", "The gap of these bands, 1.17 eV, is well under HSE06's, 1.98, so their edges may be other states than the real ones, or have other shapes.", "The magnetic cell is twice as large as the crystal's primitive cell. That folds the bands, so the next band can be the same one, brought from another wavevector.", "The remaining notes are on the crystal's structure and ground state.", "Its orders lie further apart than couplings of spins could put them, mostly by their fillings of the 5f orbitals, so the order is in doubt."], "on_the_method": {"known_error": "We have no test on magnets or on bands as narrow as its electrons' and holes', whose masses depend strongly on the functional, and whose real carriers often hop as small polarons."}}, "run_times": {"this_property": ["r²SCAN+rVV10 single point with band energies, 7 runs (24 atoms, 75 k-points, spin-polarised): from 17 s (bands at 22 k-points) to 3.8 min (bands at 320 k-points) on 16 vCPUs, summing to 12 min.", "BoltzTraP2, band interpolation and Boltzmann transport (24 atoms, 30 bands, 555 irreducible k-points): 12 s on 4 vCPUs (AMD EPYC).", "Together these used 3.2 vCPU-hours."]}}